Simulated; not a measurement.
{"formula": "C22H16O2", "space_group": "Pc", "property": "Bader charges", "method": {"name": "r²SCAN+rVV10, with Bader's analysis of the density", "program": "our DFT code", "known_error": "In our tests on over 100 crystals, our DFT code's and VASP's mean charges of an element differed by 0.01 e in the median, and by about 0.3 e at most, in perchlorates, where our DFT code's match a calculation with all the electrons."}, "notes": ["Sites are numbered by element in the order of the structure's list, and are given only where an element's atoms differ by 0.05 e or more.", "A Bader charge is not an oxidation state: in a salt it's usually smaller, and in an alloy it also counts how the atoms share the space.", "Our own script averages the atoms' charges, and gives any maximum of the density on a bond between two like atoms of a non-metal or metalloid to those atoms.", "The remaining notes are on the crystal's structure and ground state.", "In a crystal of molecules, the gap in r²SCAN+rVV10 was typically 35 to 45% narrower than by G₀W₀ in our tests."], "structure": {"cell": {"a": 15.93, "b": 7.058, "c": 6.86, "beta": 103.18}, "sites": [["C", "2a", 0, 0.0382, 0], ["C", "2a", -0.0004, 0.4041, 0.8448], ["C", "2a", 0.0762, 0.124, 0.9912], ["C", "2a", 0.0769, 0.3099, 0.9121], ["C", "2a", 0.1589, 0.3981, 0.8972], ["C", "2a", 0.169, 0.4089, 0.3985], ["C", "2a", 0.2289, 0.2815, 0.874], ["C", "2a", 0.2471, 0.3234, 0.3763], ["C", "2a", 0.3031, 0.3629, 0.8517], ["C", "2a", 0.3802, 0.2609, 0.8171], ["C", "2a", 0.4464, 0.2048, 0.1831], ["C", "2a", 0.4565, 0.2604, 0.9946], ["C", "2a", 0.5173, 0.1912, 0.3437], ["C", "2a", 0.5387, 0.304, 0.9694], ["C", "2a", 0.5993, 0.2326, 0.317], ["C", "2a", 0.6098, 0.2887, 0.1297], ["C", "2a", 0.7645, 0.1398, 0.8654], ["C", "2a", 0.7646, 0.3263, 0.7917], ["C", "2a", 0.8406, 0.0444, 0.9339], ["C", "2a", 0.8406, 0.4142, 0.784], ["C", "2a", 0.9201, 0.1313, 0.9304], ["C", "2a", 0.9202, 0.3192, 0.8524], ["H", "2a", -0.0001, 0.1035, 0.5614], ["H", "2a", -0.0014, 0.4555, 0.2795], ["H", "2a", 0.1189, 0.3124, 0.4186], ["H", "2a", 0.1368, 0.0512, 0.0477], ["H", "2a", 0.2242, 0.1288, 0.8678], ["H", "2a", 0.3603, 0.1153, 0.777], ["H", "2a", 0.3825, 0.1731, 0.2045], ["H", "2a", 0.3993, 0.3248, 0.6886], ["H", "2a", 0.5085, 0.1465, 0.4891], ["H", "2a", 0.5469, 0.3494, 0.8236], ["H", "2a", 0.6549, 0.2221, 0.4418], ["H", "2a", 0.6737, 0.3191, 0.1077], ["H", "2a", 0.7036, 0.0724, 0.8678], ["H", "2a", 0.7038, 0.4001, 0.7416], ["H", "2a", 0.8407, 0.0989, 0.4916], ["H", "2a", 0.841, 0.4426, 0.226], ["O", "2a", 0.2638, 0.1551, 0.3742], ["O", "2a", 0.3128, 0.4472, 0.3553]], "relaxed_in": "r²SCAN+rVV10", "starting_structure": "a measured one from the Crystallography Open Database"}, "values": {"mean_charges_e": {"C": 0.06, "H": 0.07, "O": -1.2}, "charges_of_unlike_sites_e": {"C1": -0.04, "C2": -0.05, "C3": -0.04, "C4": -0.02, "C5": -0.01, "C6": 0.0, "C7": 0.03, "C8": 1.46, "C9": 0.48, "C10": 0.03, "C11": -0.04, "C12": -0.02, "C13": -0.04, "C14": -0.04, "C15": -0.05, "C16": -0.06, "C17": -0.04, "C18": -0.05, "C19": -0.04, "C20": -0.05, "C21": -0.02, "C22": -0.02, "H1": 0.06, "H2": 0.06, "H3": 0.07, "H4": 0.08, "H5": 0.14, "H6": 0.08, "H7": 0.08, "H8": 0.06, "H9": 0.05, "H10": 0.05, "H11": 0.04, "H12": 0.04, "H13": 0.07, "H14": 0.06, "H15": 0.06, "H16": 0.06, "O1": -1.24, "O2": -1.16}, "mean_basin_volumes_Å3": {"C": 10.6, "H": 6.6, "O": 15.7}}, "ground_state": {"method": "r²SCAN+rVV10", "program": "our DFT code", "energy_above_hull_meV_per_atom": 179, "magnetic_order": "none"}, "run_times": {"this_property": ["Our DFT code, r²SCAN+rVV10 single point with Bader charges (80 atoms, 60 k-points): 2.1 min on 16 vCPUs (Intel Xeon)."]}}